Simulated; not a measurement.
{"formula": "RbFeZrSe3", "space_group": "P2_1/m", "property": "magnetic ground state among collinear orders", "method": {"name": "r²SCAN+rVV10", "program": "dft", "known_error": "On insulators without a U in our tests, it told rightly whether a magnet has a net moment or is an antiferromagnet in 124 of 135, missed measured ordered moments by 0.4 μB on average, and gave an order to 9 of 22 that really have none. Its competing phases and elements may have used any of our builds. Put on one zero, their energies agreed within 0.13 meV per atom in nine of ten, but about one magnetic run in fifty ended in another state."}, "notes": ["The moments are spins alone, and a site's is that within a sphere whose radius is about 0.4 of its atom's shortest bond.", "r²SCAN's large moments can open a gap in a chalcogenide or pnictide of Fe, Co or Ni that is really a metal, as FeSe is, though a real gap may also be over twice as wide."], "caution": "Some of these results are doubtful; see the notes after them.", "structure": {"cell": {"a": 8.993, "b": 3.887, "c": 9.778, "beta": 114.09}, "sites": [["Rb", "2e", 0.2347, 0.25, 0.2534], ["Fe", "2e", 0.095, 0.25, 0.6156], ["Zr", "2e", 0.6944, 0.25, 0.1594], ["Se", "2e", 0.1115, 0.25, 0.8691], ["Se", "2e", 0.5246, 0.25, 0.8507], ["Se", "2e", 0.7928, 0.25, 0.4642]], "relaxed_in": "r²SCAN+rVV10", "starting_structure": "a calculated one from the Alexandria database"}, "values": {"magnetic_order": "antiferromagnetic", "kind_of_order_is_decided_in_this_method": true, "net_moment_μB_per_formula_unit": 0.0, "site_moments_μB": {"Fe": [2.84, -2.84], "Zr": [0.21, -0.21]}, "list_of_orders": [{"order": "the ground state's order (spins opposed in all of the Fe–Fe pairs at 2.94 Å, none at 8.29 Å and none at 8.58 Å)", "energy_meV_per_magnetic_atom": -106}, {"order": "spins opposed in all of the Fe–Fe pairs at 2.94 Å, none at 8.29 Å and all at 8.58 Å", "energy_meV_per_magnetic_atom": -106}, {"order": "spins opposed in all of the Fe–Fe pairs at 2.94 Å, all at 8.29 Å and all at 8.58 Å", "energy_meV_per_magnetic_atom": -104}, {"order": "spins opposed in half of the Fe–Fe pairs at 2.94 Å, half at 8.29 Å and half at 8.58 Å", "energy_meV_per_magnetic_atom": -91}, {"order": "parallel spins", "energy_meV_per_magnetic_atom": 0}]}, "ground_state": {"method": "r²SCAN+rVV10", "program": "dft", "energy_above_hull_meV_per_atom": 0}, "notes_on_the_results": {"notes": ["By their coarse meshes of k-points, the list's energies can be several meV off.", "Spins are opposed in all of the Fe–Fe pairs at 2.94 Å and in none at 3.89 Å. The spins form (001) layers 2.1 to 6.9 Å apart, two up and two down.", "This is the lowest state found from 18 collinear starts. The list's distances and energies, per Fe, are from rougher runs with fewer k-points, on one structure close to the final one. With the two compared states relaxed and with the full k-points, this state lies 64 meV per Fe below parallel spins. The list leaves out further states, from 0.0 up."]}}